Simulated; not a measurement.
{"formula": "Sr2PdPt3In4", "space_group": "P-4m2", "property": "Bader charges", "method": {"name": "r²SCAN, with Bader's analysis of the density", "program": "our DFT code", "known_error": "In our tests on over 100 crystals, our DFT code's and VASP's mean charges of an element differed by 0.01 e in the median, and by about 0.3 e at most, in perchlorates, where our DFT code's match a calculation with all the electrons."}, "notes": ["Sites are numbered by element in the order of the structure's list, and are given only where an element's atoms differ by 0.05 e or more.", "A Bader charge is not an oxidation state: in a salt it's usually smaller, and in an alloy it also counts how the atoms share the space.", "Our own script averages the atoms' charges, and gives any maximum of the density on a bond between two like atoms of a non-metal or metalloid to those atoms.", "Electrons between the atoms, as in an electride, count as an atom's unless the density has a maximum there.", "The values leave out spin–orbit coupling."], "values": {"mean_charges_e": {"Sr": 1.46, "Pd": -0.73, "Pt": -1.36, "In": 0.47}, "charges_of_unlike_sites_e": {"Pt1": -1.19, "Pt2": -1.44}, "mean_basin_volumes_Å3": {"Sr": 19.7, "Pd": 23.4, "Pt": 29.5, "In": 20.7}}, "structure": {"cell": {"a": 4.711, "c": 10.559}, "sites": [["Sr", "2g", 0, 0.5, 0.2378], ["Pd", "1a", 0, 0, 0], ["Pt", "1b", 0.5, 0.5, 0], ["Pt", "2g", 0, 0.5, 0.6296], ["In", "1c", 0.5, 0.5, 0.5], ["In", "1d", 0, 0, 0.5], ["In", "2g", 0, 0.5, 0.8799]], "relaxed_in": "r²SCAN", "starting_structure": "a calculated one from the Alexandria database"}, "ground_state": {"method": "r²SCAN", "program": "our DFT code", "energy_above_hull_meV_per_atom": 7, "magnetic_order": "none"}, "run_times": {"this_property": ["Our DFT code, r²SCAN single point with Bader charges (10 atoms, 384 k-points): 54 s on 4 vCPUs (Intel Xeon)."]}}